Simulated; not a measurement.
{"formula": "K3LaY2Te6", "space_group": "C2/m", "property": "refractive index and optical absorption", "method": {"name": "r²SCAN with spin–orbit coupling, by independent particles, with the shift that would give HSE06's gap without the coupling, and without excitons, local fields or phonons", "program": "dft", "known_error": "In our tests it missed 15 measured gaps of compounds of Tl, Pb or Bi by 0.4 eV on average, mostly too low, and eight refractive indices were 4% too high."}, "notes": ["Each transition is smeared by 0.1 eV, which limits how well an onset is placed.", "r²SCAN misplaces the f levels of La, so the transitions from or to them are unreliable.", "The onsets share the error of HSE06's gap. In our tests on 150 semiconductors to which it gave 1 to 4 eV, HSE06 missed the measured gap by 0.3 eV on average, and was up to about 1 eV too narrow in ionic ones.", "The remaining notes are on the crystal's structure and ground state.", "The gap in r²SCAN+rVV10 is typically 20 to 30% too narrow, by our tests.", "With spin–orbit coupling a gap in r²SCAN+rVV10 is usually too narrow, so it needn't be nearer the real one than the gap without."], "values": {"refractive_index_at_long_wavelengths": 2.46, "electronic_permittivity": 6.04, "refractive_index_at_589_nm": 2.76, "refractive_index_at_589_nm_by_polarisation": {"perpendicular to the ab plane": 2.56, "along b": 2.86, "along a": 2.86}, "birefringence_at_long_wavelengths": 0.163, "birefringence_at_589_nm": 0.298, "abbe_number": null, "onset_of_direct_absorption_at_1_per_μm_eV": 2.61, "onset_above_band_gap_eV": 0.83, "onset_of_direct_absorption_at_10_per_μm_eV": 2.77, "direct_absorption_at_589_nm_per_μm": 0, "efficiency_of_an_ideal_solar_cell_0.5_μm_thick_by_direct_absorption_percent": 6.9}, "structure": {"cell": {"a": 7.86, "b": 13.617, "c": 8.511, "beta": 107.97}, "sites": [["K", "2a", 0, 0, 0], ["K", "4g", 0, 0.3368, 0], ["La", "2d", 0, 0.5, 0.5], ["Y", "4h", 0, 0.1672, 0.5], ["Te", "4i", 0.2268, 0, 0.7138], ["Te", "8j", 0.244, 0.3279, 0.7151]], "relaxed_in": "r²SCAN+rVV10", "starting_structure": "a calculated one from the Alexandria database"}, "ground_state": {"method": "r²SCAN+rVV10", "program": "dft", "energy_above_hull_meV_per_atom": 4, "magnetic_order": "none"}, "notes_on_the_results": {"notes": ["Every transition is moved up by 0.36 eV, which without the coupling would make the least direct gap 2.61 eV, as in HSE06. The coupling narrows r²SCAN's least direct gap by 0.12 eV, to 2.13 eV, which the shift makes 2.49 eV. It narrows r²SCAN's band gap by 0.27 eV, and the same change turns the 2.06 eV in HSE06 into 1.79 eV.", "The polarisations' onsets lie close together: their spread, from where one reaches 1 per μm to where all do, is 0.04 eV.", "Up to 9 eV, the mean ε₂, smoothed by 0.1 eV, has peaks of 7.3 at 3.2 eV and 7.9 at 5.5 eV.", "The mean index rises by 0.4435 from 656 to 486 nm, for an Abbe number of 4.0, which doesn't count, since the crystal absorbs at or near those wavelengths.", "Sunlight (AM1.5G) offers 20.0 mA/cm² above the band gap of 1.79 eV, of which a film 500 nm thick on a mirror, with no reflection at its front, absorbs 5.2 by direct transitions. With only the radiative loss of a perfect absorber with that gap, a film's efficiency would be 6.9%. With so indirect a gap a real film also absorbs with a phonon's help, as silicon does, and could be far more efficient.", "Without the coupling, by the same functional and shift, absorption would reach 1 per μm at 2.78 eV, which is 0.72 eV above its band gap of 2.06 eV; the spread between polarisations would be 0.11 eV; the index at 589 nm would be 2.73; a film's efficiency would be 5.6%."]}, "run_times": {"this_property": ["r²SCAN single point, 2 runs (12 atoms): 8 s (3×3×3 k-mesh) and 19 s (100 k-points) on 4 vCPUs (AMD EPYC).", "r²SCAN single point with band energies, 2 runs (12 atoms, 3×3×3 k-mesh): 8 s (bands at 81 k-points) and 9 s (bands at 52 k-points) on 16 vCPUs (AMD EPYC).", "r²SCAN single point with band energies (12 atoms, 3×3×3 k-mesh, bands at 16 k-points): 14 s on 4 vCPUs (AMD EPYC).", "HSE06 single point with band energies (12 atoms, 3×3×3 k-mesh, bands at 8 k-points): 19 s on 16 vCPUs (AMD EPYC).", "r²SCAN+SOC single point with band energies (12 atoms, 3×3×3 k-mesh, with a search for the band edges over many further k-points): 19 s on 16 vCPUs (AMD EPYC).", "r²SCAN+SOC single point with independent-particle optics (12 atoms, 80 k-points, 640-point k-mesh for the optics, 348 bands): 8.7 min on 16 vCPUs (AMD EPYC).", "r²SCAN single point with independent-particle optics (12 atoms, 80 k-points, 640-point k-mesh for the optics, 174 bands): 71 s on 16 vCPUs (AMD EPYC).", "r²SCAN single point with independent-particle optics (12 atoms, 36 k-points, 174 bands, k·p interpolation between the k-points): 2.0 min on 4 vCPUs (Intel Xeon).", "Together these used 3.1 vCPU-hours."]}}